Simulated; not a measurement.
{"formula": "ScAlN2", "space_group": "Pmc2_1", "property": "electric field gradients and quadrupole couplings", "method": {"name": "r²SCAN", "program": "dft", "known_error": "In our tests on 74 crystals, 83 quadrupole couplings of various elements lay typically 10% from the measured ones, and within 25% four times in five, though small ones can be far off."}, "notes": ["The gradients are for atoms at rest. Vzz is the tensor's principal value of largest size. A coupling is the size of eQVzz/h, for the isotope's tabulated quadrupole moment Q (Stone, IAEA, INDC(NDS)-0833, 2021). A site's number counts its element's sites in the structure's order.", "The remaining notes are on the crystal's structure and ground state.", "The gap in r²SCAN is typically 20 to 30% too narrow, by our tests."], "caution": "Some of these results are doubtful; see the notes after them.", "structure": {"cell": {"a": 3.323, "b": 5.904, "c": 4.952}, "sites": [["Sc", "2a", 0, 0.1755, 0], ["Al", "2b", 0.5, 0.3403, 0.4814], ["N", "2a", 0, 0.1831, 0.5643], ["N", "2b", 0.5, 0.3594, 0.1015]], "relaxed_in": "r²SCAN", "starting_structure": "an ordered model of a disordered alloy, made by putting other elements into a structure from the Materials Project or the Crystallography Open Database and relaxing it with the learned potential PET-OMat"}, "values": {"sites": {"Sc": {"Vzz_1e21_V_per_m2": 2.9, "asymmetry": 0.96, "isotope": "45Sc", "quadrupole_coupling_size_MHz": 15.4, "highest_NQR_line_MHz": 2.98}, "Al": {"Vzz_1e21_V_per_m2": 0.73, "asymmetry": 0.89, "Vzz_axis": "at 75° to its shortest bond (to N)", "isotope": "27Al", "quadrupole_coupling_size_MHz": 2.6, "highest_NQR_line_MHz": 0.699}, "N1": {"Vzz_1e21_V_per_m2": 2.25, "asymmetry": 0.4, "isotope": "14N", "quadrupole_coupling_size_MHz": 1.11, "highest_NQR_line_MHz": 0.947}, "N2": {"Vzz_1e21_V_per_m2": -1.73, "asymmetry": 0.51, "isotope": "14N", "quadrupole_coupling_size_MHz": 0.854, "highest_NQR_line_MHz": 0.749}}}, "ground_state": {"method": "r²SCAN", "program": "dft", "energy_above_hull_meV_per_atom": 197, "magnetic_order": "none"}, "notes_on_the_results": {"notes": ["By Löwdin's projections, Al's p orbital along the axis of Vzz holds 0.47 electrons, and the two across it 0.49 each on average. These counts move charge from anions to cations, so they compare only between sites with like neighbours, and to about 0.03 electron. In our tests an imbalance of under 0.2 electron followed the gradient poorly.", "Where the asymmetry is near 1, Vzz's sign and axis say little.", "The remaining notes are on the crystal's structure and ground state.", "Another structure of this formula, one from the Materials Project in space group Pna2_1, lies 20 meV per atom below the crystal."]}, "run_times": {"this_property": ["r²SCAN single point with electric field gradients (8 atoms, 400 k-points): 9 s on 4 vCPUs (AMD EPYC).", "r²SCAN single point (8 atoms, 400 k-points): 9 s on 4 vCPUs (AMD EPYC).", "Together these used 72 vCPU-seconds."]}}